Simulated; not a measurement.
{"material": "amorphous Si₇₅Zr₁₈Al₇ oxynitride with 50% N", "family": "silicate glasses and oxynitrides", "design": {"base": "Si", "second": "Zr", "second_percent": 18, "third": "Al", "third_percent": 7, "fourth": null, "fourth_percent": 0, "nitrogen": 50}, "nominal_atomic_percent": {"Al": 2.72, "N": 30.56, "O": 30.56, "Si": 29.16, "Zr": 7.0}, "method": "One cell of this glass, which learned potentials quenched from the melt and DFT then relaxed. One cell's values scatter about the glass's. Springs kept the hot anions from pairing. So fast a quench leaves more disorder than a real glass has, and the composition may really crystallise or unmix. VASP then calculated the cells in r²SCAN+rVV10 at one k-point, without spin. A cell counts as relaxed if no force is over 0.15 eV/Å. A learned potential proposes how the ions follow a strain or a field, and directions in which it slides are pinned. That can leave one cell's modulus a fifth too high. The moduli are Voigt's averages, an upper bound. Neighbours are counted within 1.32 times the cation's usual distance to its three nearest anions, and their means are over the cations. The mean bond length averages each kind of bond's median. The formation energy is from the elements' crystals and molecules, whose runs had their own cutoff and k-meshes, with no correction. The electrons' responses are plain r²SCAN's. The spectrum is of independent electrons on a finer mesh, with the empty bands raised by HSE06's shift. Tauc's line is fitted where α is 30,000 to 200,000 per cm, and no gap is given where it ends well below the cells' lowest transitions. The index is at 633 nm, from ε∞ in a finite field, with that spectrum's dispersion.", "check_against_measurements": {"summary": "Against measurements on dense films and bulk glasses of oxides and oxynitrides, this method's mean error, and its root-mean-square error in a change, were: density 1% low and 5% (45 cases); Young's modulus 18% low and 21% (29 cases); index 1% high and 3% (34 cases); dielectric constant κ 3% low and 37% (76 cases); Tauc gap 13% low and 23% (31 cases, and 1 with no value). Over amorphous materials of all sorts, they were 1% high and 2% for 50 bond lengths, and 1% high and 13% for 53 coordination numbers. No formation energy or thermal conductivity was compared.", "properties": {"density": {"bar": "met", "least_change_taken_as_resolved": "12%"}, "Young's modulus": {"bar": "missed, with an error in a change of 21% (23% among films), against a bar of 11% and 64% for predicting no change", "least_change_taken_as_resolved": "26%"}, "refractive index": {"bar": "missed, with an error in a change of 4.1% among films, against a bar of 3.5% and 19% for predicting no change", "least_change_taken_as_resolved": "7%"}, "dielectric constant κ": {"bar": "missed, with an error in a change of 37% (45% among films), against a bar of 15% and 90% for predicting no change", "least_change_taken_as_resolved": "45%"}, "Tauc gap": {"bar": "missed, with an error in a change of 23%, against a bar of 9% and 39% for predicting no change", "least_change_taken_as_resolved": "26%"}, "mean bond length": {"bar": "missed, with an error in a change of 2.7% among films, against a bar of 2% and 22% for predicting no change", "least_change_taken_as_resolved": "4%"}, "mean coordination number": {"bar": "missed, with an error in a change of 13% (15% among films), against a bar of 10% and 69% for predicting no change", "least_change_taken_as_resolved": "17%"}}}, "atoms_in_the_cell": {"Al": 3, "N": 31, "O": 32, "Si": 30, "Zr": 7}, "density_g_per_cm3": 3.411, "youngs_modulus_gpa": 164.899, "mean_coordination": 4.45, "mean_bond_length_angstrom": 1.832, "formation_energy_ev_per_atom": -2.088, "bulk_modulus_gpa": 111.182, "shear_modulus_gpa": 65.812, "failures": [], "structure_from_the_learned_potential": {"cubic_cell_side_angstrom": 10.703, "positions_angstrom": {"Al": [[4.27, 7.219, 10.424], [2.653, 9.055, 5.038], [3.434, 1.955, 1.254]], "N": [[7.076, 3.58, 3.184], [6.484, 10.577, 1.021], [2.794, 2.646, 5.177], [5.787, 7.225, 6.012], [8.078, 6.06, 3.237], [1.309, 9.361, 3.92], [7.381, 9.592, 9.226], [2.566, 1.218, 2.78], [1.891, 10.205, 7.972], [8.052, 8.305, 1.335], [9.351, 3.205, 7.931], [5.453, 9.579, 4.371], [0.308, 1.289, 6.696], [4.496, 2.991, 7.045], [1.249, 5.711, 4.679], [8.645, 2.215, 5.324], [0.908, 6.674, 7.392], [4.524, 10.286, 8.059], [3.952, 9.562, 2.323], [9.964, 9.209, 7.54], [0.721, 5.945, 2.018], [5.302, 8.644, 0.082], [4.486, 4.444, 4.043], [3.217, 0.024, 5.442], [8.49, 7.207, 7.555], [3.588, 7.51, 4.225], [3.086, 7.733, 9.081], [1.785, 3.704, 2.669], [3.338, 5.459, 6.234], [7.109, 9.681, 6.774], [6.674, 1.482, 8.202]], "O": [[3.003, 6.8, 1.065], [9.801, 8.088, 3.089], [10.115, 0.691, 9.011], [8.979, 1.056, 0.43], [0.759, 6.773, 10.105], [10.112, 10.219, 2.285], [7.945, 1.139, 2.915], [9.66, 4.119, 2.363], [2.307, 5.057, 9.117], [7.114, 2.449, 0.539], [5.832, 7.469, 2.636], [1.422, 2.602, 8.717], [5.233, 4.482, 1.372], [9.063, 4.833, 5.595], [0.783, 8.424, 1.287], [1.011, 0.535, 0.443], [0.905, 4.034, 6.696], [7.632, 4.97, 0.723], [3.117, 3.096, 0.002], [9.807, 9.371, 10.583], [3.232, 8.235, 6.569], [4.847, 2.216, 2.345], [0.319, 1.918, 4.084], [6.025, 1.712, 4.73], [9.869, 7.317, 5.443], [6.432, 3.773, 9.299], [9.65, 10.437, 4.878], [7.0, 3.952, 6.783], [3.759, 0.445, 0.377], [0.572, 3.847, 0.151], [7.607, 8.206, 4.458], [5.4, 5.969, 10.052]], "Si": [[4.824, 10.052, 0.9], [10.288, 0.204, 10.569], [6.203, 10.471, 8.078], [1.852, 2.402, 3.77], [9.746, 8.794, 1.433], [8.236, 8.911, 7.875], [8.06, 4.646, 2.284], [0.273, 2.823, 7.564], [4.731, 8.445, 3.338], [1.904, 3.671, 9.875], [10.084, 1.276, 5.224], [6.947, 9.12, 0.153], [1.378, 6.98, 0.879], [4.119, 6.961, 5.834], [0.278, 10.568, 7.779], [5.396, 3.701, 2.806], [1.576, 5.463, 6.299], [7.43, 2.151, 4.094], [0.511, 4.259, 1.727], [3.238, 9.149, 8.09], [3.92, 3.847, 5.63], [10.153, 7.552, 7.046], [7.455, 7.578, 2.828], [10.395, 9.522, 3.781], [5.971, 3.043, 7.796], [6.146, 4.734, 0.006], [8.56, 3.521, 6.44], [6.406, 8.835, 5.491], [1.81, 6.615, 8.872], [7.541, 1.13, 1.355]], "Zr": [[2.757, 5.591, 3.304], [7.738, 6.402, 5.795], [1.907, 10.182, 2.008], [3.028, 1.191, 6.969], [8.134, 2.177, 9.43], [4.426, 0.692, 3.979], [10.206, 6.123, 3.789]]}}, "structure_relaxed_by_dft": {"cubic_cell_side_angstrom": 10.688, "positions_angstrom": {"Al": [[4.26, 7.212, 10.418], [2.647, 9.023, 5.037], [3.418, 1.953, 1.258]], "N": [[7.051, 3.58, 3.197], [6.477, 10.58, 1.01], [2.768, 2.647, 5.174], [5.794, 7.215, 6.011], [8.087, 6.043, 3.242], [1.329, 9.323, 3.883], [7.378, 9.595, 9.217], [2.559, 1.207, 2.781], [1.892, 10.203, 7.968], [8.043, 8.298, 1.34], [9.341, 3.21, 7.924], [5.447, 9.558, 4.369], [0.314, 1.294, 6.684], [4.485, 2.976, 7.027], [1.314, 5.725, 4.641], [8.624, 2.202, 5.333], [0.92, 6.67, 7.37], [4.524, 10.278, 8.054], [3.956, 9.532, 2.324], [9.958, 9.202, 7.547], [0.676, 5.922, 1.999], [5.299, 8.632, 0.095], [4.433, 4.442, 4.024], [3.2, 0.02, 5.416], [8.484, 7.206, 7.532], [3.595, 7.477, 4.232], [3.062, 7.742, 9.097], [1.774, 3.695, 2.654], [3.358, 5.452, 6.298], [7.102, 9.675, 6.772], [6.675, 1.491, 8.192]], "O": [[2.969, 6.77, 1.071], [9.784, 8.071, 3.085], [10.095, 0.709, 8.999], [8.963, 1.056, 0.435], [0.727, 6.747, 10.068], [10.111, 10.208, 2.279], [7.94, 1.143, 2.923], [9.625, 4.057, 2.334], [2.321, 5.057, 9.118], [7.133, 2.482, 0.544], [5.841, 7.441, 2.647], [1.428, 2.605, 8.697], [5.211, 4.485, 1.376], [9.069, 4.825, 5.581], [0.771, 8.405, 1.264], [1.015, 0.549, 0.435], [0.898, 4.048, 6.676], [7.608, 4.996, 0.735], [3.125, 3.093, 0.002], [9.785, 9.367, 10.56], [3.239, 8.229, 6.575], [4.849, 2.2, 2.331], [0.303, 1.912, 4.066], [5.999, 1.706, 4.733], [9.885, 7.318, 5.44], [6.413, 3.771, 9.287], [9.65, 10.406, 4.878], [6.991, 3.966, 6.768], [3.731, 0.431, 0.399], [0.571, 3.841, 0.139], [7.608, 8.183, 4.462], [5.373, 5.954, 10.028]], "Si": [[4.825, 10.039, 0.905], [10.272, 0.212, 10.556], [6.2, 10.471, 8.07], [1.841, 2.4, 3.761], [9.727, 8.78, 1.424], [8.229, 8.907, 7.867], [8.045, 4.634, 2.289], [0.278, 2.835, 7.546], [4.734, 8.414, 3.341], [1.909, 3.668, 9.86], [10.065, 1.269, 5.214], [6.943, 9.113, 0.154], [1.331, 6.949, 0.861], [4.124, 6.942, 5.846], [0.28, 10.564, 7.771], [5.377, 3.693, 2.81], [1.6, 5.466, 6.271], [7.41, 2.149, 4.103], [0.484, 4.235, 1.722], [3.239, 9.147, 8.097], [3.892, 3.849, 5.63], [10.148, 7.546, 7.049], [7.467, 7.561, 2.837], [10.396, 9.499, 3.773], [5.955, 3.049, 7.786], [6.132, 4.728, 0.006], [8.552, 3.519, 6.433], [6.409, 8.83, 5.487], [1.807, 6.607, 8.852], [7.526, 1.149, 1.365]], "Zr": [[2.768, 5.595, 3.204], [7.716, 6.368, 5.796], [1.925, 10.168, 1.98], [3.003, 1.191, 6.936], [8.15, 2.158, 9.413], [4.417, 0.676, 3.963], [10.206, 6.118, 3.826]]}}, "run_times": ["melt and quench on the learned potential PET-MAD-S 1.6 (with VASP's single points, to correct its pressure), 6 runs (98 to 103 atoms): 6,347 to 6,749 s each on 4 vCPUs (AMD EPYC).", "r²SCAN+rVV10 relaxation in VASP, 6 runs (98 to 103 atoms): 183 to 300 s each on 16 vCPUs (AMD EPYC, Intel Xeon).", "r²SCAN response to a field in VASP, 4 runs (98 to 103 atoms): 669 to 1,066 s each on 16 vCPUs (AMD EPYC, Intel Xeon).", "r²SCAN+rVV10 force constants in VASP, 4 runs (98 to 103 atoms): 310 to 477 s each on 16 vCPUs (AMD EPYC, Intel Xeon).", "r²SCAN+rVV10 elastic constants in VASP, 6 runs (98 to 103 atoms): 451 to 925 s each on 16 vCPUs (AMD EPYC, Intel Xeon).", "HSE06 levels in VASP, 4 runs (98 to 103 atoms): 91 to 115 s each on 16 vCPUs (AMD EPYC, Intel Xeon).", "r²SCAN optical spectrum in VASP, 4 runs (98 to 103 atoms): 283 to 577 s each on 16 vCPUs (Intel Xeon)."]}